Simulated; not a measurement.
{"formula": "Al2Se3", "space_group": "Cc", "property": "point defect", "of": {"defect": "N on Se's site", "site": ["Se", "4a", 0.1586, 0.0792, 0.3837]}, "method": {"name": "HSE06 supercell at one k-point, with the atoms held where r²SCAN+rVV10 left them after a search in PBEsol, and corrected for its size", "program": "VASP 6.6.1, with our DFT code for the band gap and the permittivities, and pydefect 0.10.1 for the correction", "known_error": "Only two deep acceptors' levels were checked, which were 0.06 and 0.13 eV deeper than measured; it binds localised holes less deeply than our study in r²SCAN, by up to 2 eV in the widest gaps."}, "notes": ["Only the nearest neighbours are listed, so longer bonds may be left out.", "The remaining notes are on the crystal's structure and ground state.", "A crystal with this formula and space group has been made, but this one began from another, predicted structure, and needn't have the same arrangement of atoms.", "The gap in r²SCAN+rVV10 is typically 20 to 30% too narrow, by our tests."], "caution": "Some of these results are doubtful; see the notes after them.", "values": {"host_band_gap_eV": 2.97, "stable_charges": [0, -1], "further_charges_may_be_stable": true, "transition_levels": [{"charges": "0/-1", "above_valence_band_eV": null, "below_conduction_band_eV": null}]}, "structure": {"cell": {"a": 6.68, "b": 11.725, "c": 6.656, "beta": 108.64}, "sites": [["Al", "4a", 0, 0.0847, 0], ["Al", "4a", 0.0314, 0.2525, 0.5026], ["Se", "4a", 0.1352, 0.4152, 0.3644], ["Se", "4a", 0.1457, 0.2542, 0.8877], ["Se", "4a", 0.1586, 0.0792, 0.3837]], "relaxed_in": "r²SCAN+rVV10", "starting_structure": "a calculated one from the Alexandria database"}, "ground_state": {"method": "r²SCAN+rVV10", "program": "our DFT code", "energy_above_hull_meV_per_atom": 5, "magnetic_order": "none"}, "notes_on_the_results": {"notes": ["Charges from +1 to −1 were calculated, in a supercell of 50 atoms whose images lie 10.8 Å apart. There, at one mean-value k-point, away from Γ, VASP relaxed twelve defect structures with PBEsol, and then, with r²SCAN+rVV10, the best at each charge that the defect held. A relaxation stops, often at its first step in the second functional, once it is predicted to gain under 4 meV more in the first or 8 meV in the second, and that gain is counted. One that runs out of steps may have up to 50 meV left. The size correction (after Kumagai and Oba) uses a static permittivity of 7.6 to 8.9 by axis. Of three sites it is on the one that is lowest at a charge of −1, by 0.07 and 1.50 eV in PBEsol. Its other charges were started only there, and on another site its levels may differ.", "VASP then ran HSE06 on three of the defect's structures and on the perfect cell, with the atoms held. Those are the states that were stable in r²SCAN or might become so, and the hybrid hasn't tested any other charge. The valence-band top is the perfect cell's highest level, moved by r²SCAN's step from its k-point to the true top, and the gap of 3.0 eV is HSE06's by our DFT code.", "As the Fermi level rises through the gap, the defect's charge goes from 0 to −1. (0/−1) isn't settled: at a charge of 0, the study in r²SCAN, with self-interaction taken out, traps its hole, and the hybrid binds it less than that study does, and by under 0.6 eV if at all, on a structure from that study. It isn't known whether the defect can turn positive.", "Counting from the valence-band top, the study from r²SCAN+rVV10's energies, in the same gap, has (0/−1) at 0.63 eV. That study's energy at a charge of 0 isn't plain r²SCAN's, whose self-interaction tends to spread a carrier. The trapped hole's energy is taken from its orbital, as calculated in the same structure without that carrier.", "At a charge of −1, it has 3 Al at 1.83 Å, where Se had 3 Al at 2.43 Å, and lies 0.7 Å off the site.", "With self-interaction taken out, the study in r²SCAN traps a hole 0.63 eV from the valence-band top, at a charge of 0. Methods can differ by half an eV or more on such a carrier, even on one structure.", "At a charge of +1 at least one starting structure didn't settle, or rearranged the whole cell, and is left out.", "These further numbers aren't settled. A state at a charge of 0 isn't counted, since a carrier is bound less than in r²SCAN with its self-interaction taken out. If it is counted, then by HSE06's own states, at 0 and −1, (0/−1) lies 0.31 eV above the valence-band top.", "No starting structure put a second hole into the first one's distortion, so a state with two may lie lower than any here, which would deepen its level or add one.", "HSE06 often makes so wide a gap too narrow, by a few tenths of an eV or, in the widest, by over 2 eV, so levels may lie further from one edge or both than is given, and one just inside the true gap may be missed.", "The remaining notes are on the crystal's structure and ground state.", "The crystal lies 5 meV per atom above another structure of this formula, one built by analogy with a form of GaCrSe₃, in space group Pnma."]}, "run_times": {"this_property": ["Our DFT code, r²SCAN single point, 2 runs (10 atoms): 12 s (36 k-points) and 28 s (180 k-points) on 4 vCPUs (AMD EPYC).", "Our DFT code, r²SCAN single point with band energies (10 atoms, 36 k-points, bands at 97 k-points): 10 s on 16 vCPUs (AMD EPYC).", "Our DFT code, r²SCAN single point with band energies, 2 runs (10 atoms): 12 s (36 k-points, bands at 11 k-points) and 21 s (80 k-points, bands at 4 k-points) on 4 vCPUs.", "Our DFT code, HSE06 single point (10 atoms, 36 k-points): 47 s on 16 vCPUs (Intel Xeon).", "Our DFT code, r²SCAN DFPT Γ-point phonons, permittivity and Born charges with their ground state (10 atoms, 4×4×4 k-mesh, further k-points of its own for the field's response): 72 s on 16 vCPUs (Intel Xeon).", "pydefect, finite-size charge corrections, 23 runs: 2 to 3 s each on 4 vCPUs (AMD EPYC), summing to 57 s.", "Its runs, timed or not, include those on the perfect crystal, and the semilocal search for the defect's structures."]}}